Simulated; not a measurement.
{"material": "amorphous SiO₂/largely crystalline HfO₂ with an oxide layer of 75% Lu and 25% Pm", "family": "dipole layers between amorphous silica and largely crystalline hafnia", "design": {"dopant": "Pm", "codopant": "Lu", "share": 75}, "added_cations_1e14_per_cm2": {"Lu": 5.44, "Pm": 1.81}, "method": "Learned potentials made this structure. NEP89 quenched the two films, and PET-MAD relaxed them, and then, with every mass set to 25 u, melted the middle of the stack at 5000 K, held it at 3200 K for 4.5 ps, cooled it to 1400 K in 9 ps and then to 100 K, and relaxed it. r²SCAN in our DFT code at 500 eV (PAW, Γ point, dipole correction) then relaxed it for up to 12 steps, towards 0.12 eV/Å. Atoms tagged 0 stayed where the potentials put them, and those tagged 2 moved as one body. The undoped stacks' and crystalline oxides' values were calculated beforehand in our DFT code, with the same PAW files. A threshold shift is the vacuum step of a blank, which is the same stack with a layer of HfO₂, less this stack's. The learned potential is poor for open 4f shells, so it melted La in place of Pm, and only the DFT relaxation tells the two apart. There Pm is trivalent, with its 4f electrons held in the core, so their levels are left out of the gap.", "check_against_measurements": "This method missed its check: for six elements, differences between mean shifts were 0.32 V off, where 0.25 was allowed and predicting no change gives 0.44. That supports a large change's direction, and not its size. The other quantities are unchecked. No measured shift was compared for Lu. No measured shift was compared for Pm.", "limits": "There is no silicon channel, gate metal or fixed charge, and the layer was put at the interface by hand. The potentials have no explicit long-range electrostatics. PET-MAD's energies favour large dipoles more than r²SCAN's do, so it probably exaggerates differences between layers. The slab's free faces can set its gap. The melt's height is fixed by an assumed volume for each oxide, which the added thickness mostly repeats.", "note": "This is one small glass. Its step scatters from glass to glass by 0.6 to 1.2 V, depending on the layer, so only the mean of many is a prediction. A state's shares are as our DFT code divides it among the atoms, and another division would give other shares.", "caution": "Some of these results are doubtful; see the notes after them.", "zero_of_the_shifts": "The blank only adds HfO₂ to HfO₂, which should shift nothing, yet its vacuum step lies 0.26 ± 0.05 V from that of the stack with no layer, for an unknown cause. So the zero of these shifts is unsure by about that much, and those from the blank were mostly more negative than the measured ones.", "threshold_shift_of_all_cells_V": {"mean": -0.288, "standard_error": 0.068, "cells": 128, "mean_from_the_stack_with_no_layer": -0.024}, "r2SCAN": {"vacuum_step_hafnia_less_silica_eV": -1.851, "slab_gap_eV": 3.809, "highest_filled_state_shares": {"O": 0.93, "Si": 0.02, "Hf": 0.0, "Lu": 0.04, "Pm": 0.0}, "lowest_empty_state_shares": {"O": 0.38, "Si": 0.0, "Hf": 0.61, "Lu": 0.01, "Pm": 0.0}, "threshold_shift_V": 0.06, "largest_force_left_eV_per_angstrom": 0.116, "dopants": {"Lu": {"effective_coordination_number": 5.52, "oxygen_bond_angstrom": 2.229, "share_of_its_oxygens_on_Si": 0.56, "share_of_its_oxygens_on_Hf": 0.59}, "Pm": {"effective_coordination_number": 4.22, "oxygen_bond_angstrom": 2.302, "share_of_its_oxygens_on_Si": 0.89, "share_of_its_oxygens_on_Hf": 0.11}}, "Si_O_Si_bridges": 37, "oxygens_on_one_Si": 22, "O_O_bonds": 0}, "structure_from_the_learned_potentials": {"cell_angstrom": [10.5, 10.5, 29.0], "elements": "O O Si O Si O Si O O O O Si O Si O O Si O O O O O O Si O O O O Si O O O Si Si Si O O Si O O Si O Si O O Si Si O O Si O Si Si O Si Si O O O O O O O O O O O Si O O Si Si Hf O O Hf O Hf Hf O O O O O O Hf O Hf O O O O O Hf Hf O Hf Hf O O Hf Hf O O Hf Hf Hf O O Hf O Hf O O O O O O Hf Hf O O O Hf O Hf O O O O O O O O O O O O Hf O O O Hf Hf O O O Lu O O Pm O O Lu O O Pm Lu Lu O Lu O O Lu", "tags": "11100011000100101010111111001111011110100100110001010000101110011011010122222211221222221121222212211121121121211122221212121121112111112112112111111111111111111111", "positions_angstrom": [[7.325, 3.016, 10.229], [2.93, 5.134, 9.966], [8.163, 4.024, 15.478], [10.055, 2.446, 8.929], [4.059, 4.326, 5.979], [10.076, 6.903, 7.771], [1.543, 5.728, 10.576], [8.222, 2.169, 12.573], [9.13, 8.247, 5.892], [6.52, 6.773, 7.734], [8.006, 0.011, 5.824], [5.312, 7.653, 11.478], [5.602, 4.932, 5.913], [1.937, 6.441, 5.671], [1.251, 7.139, 9.732], [5.473, 0.71, 6.562], [7.248, 9.281, 15.53], [7.048, 4.171, 7.966], [4.836, 1.171, 15.984], [9.766, 10.467, 7.677], [8.77, 0.69, 10.263], [5.536, 7.878, 9.849], [3.802, 0.484, 10.344], [3.36, 1.68, 9.388], [5.438, 5.069, 9.627], [9.423, 7.256, 11.951], [3.003, 5.303, 5.133], [2.064, 6.485, 7.297], [1.425, 9.409, 15.402], [2.228, 3.265, 13.626], [4.417, 2.892, 9.398], [9.601, 6.435, 18.049], [3.913, 1.186, 6.406], [8.119, 7.002, 11.034], [6.942, 4.427, 9.59], [4.597, 9.022, 11.999], [9.127, 4.442, 14.246], [9.46, 9.825, 6.187], [4.536, 6.403, 12.14], [7.665, 1.368, 8.019], [1.809, 9.397, 5.929], [8.146, 7.948, 9.69], [6.841, 5.403, 6.911], [6.835, 9.361, 7.938], [6.874, 7.467, 11.992], [0.532, 2.922, 10.135], [6.793, 7.977, 8.793], [0.389, 10.054, 5.404], [3.007, 0.001, 5.696], [3.671, 10.345, 11.847], [3.948, 2.685, 5.687], [4.05, 4.438, 9.05], [1.074, 7.456, 8.132], [0.328, 6.162, 5.366], [9.141, 1.09, 8.694], [9.542, 6.713, 6.244], [6.786, 4.899, 15.582], [3.537, 4.511, 7.46], [4.161, 0.907, 13.027], [6.378, 0.867, 11.49], [7.867, 5.508, 10.401], [3.166, 1.264, 7.851], [1.465, 8.93, 7.492], [0.207, 2.172, 11.515], [1.641, 5.858, 12.194], [2.218, 7.992, 5.167], [3.867, 6.273, 15.266], [7.671, 1.703, 11.114], [8.254, 5.712, 6.131], [1.993, 2.398, 9.784], [6.946, 0.243, 7.068], [2.535, 6.6, 16.163], [9.8, 8.768, 23.429], [2.796, 2.271, 21.86], [8.045, 4.675, 23.856], [8.049, 0.861, 22.341], [9.794, 2.273, 21.858], [4.547, 0.861, 22.344], [3.278, 1.848, 14.603], [4.277, 3.451, 19.505], [2.796, 7.519, 21.844], [1.048, 9.913, 23.861], [2.094, 10.053, 12.035], [8.051, 9.917, 23.862], [9.798, 4.992, 22.041], [6.298, 8.77, 23.433], [6.296, 10.246, 22.052], [1.05, 6.107, 22.324], [2.414, 0.098, 15.036], [0.523, 2.702, 15.825], [4.544, 9.917, 23.867], [1.376, 8.487, 19.187], [9.803, 7.519, 21.841], [2.798, 3.524, 23.442], [6.297, 3.528, 23.437], [8.046, 2.231, 23.813], [2.905, 2.111, 19.729], [9.796, 3.526, 23.44], [9.799, 10.246, 22.046], [9.714, 1.281, 18.169], [5.514, 2.998, 16.334], [7.984, 5.231, 18.315], [4.549, 2.229, 23.817], [4.611, 1.042, 20.192], [6.018, 7.507, 19.665], [1.048, 0.86, 22.34], [9.845, 2.532, 19.76], [1.041, 6.188, 20.232], [1.048, 7.471, 23.8], [9.993, 7.408, 19.667], [1.048, 4.669, 23.858], [1.494, 3.951, 16.91], [7.767, 7.747, 15.204], [4.206, 8.325, 18.813], [6.298, 4.993, 22.036], [8.051, 7.477, 23.795], [6.293, 2.272, 21.857], [2.8, 4.99, 22.044], [2.814, 7.03, 19.516], [8.049, 6.11, 22.322], [3.306, 3.29, 16.481], [4.549, 4.674, 23.858], [8.153, 10.019, 16.693], [2.798, 8.768, 23.432], [0.953, 1.081, 20.225], [7.974, 0.014, 18.658], [1.044, 2.226, 23.814], [4.542, 6.227, 20.243], [6.327, 3.898, 18.016], [6.335, 1.339, 18.13], [6.3, 7.522, 21.843], [1.348, 5.641, 15.55], [2.616, 6.032, 17.705], [2.258, 8.188, 16.145], [8.085, 1.257, 20.24], [1.122, 3.309, 18.839], [4.551, 7.476, 23.795], [7.394, 10.257, 14.288], [6.107, 2.634, 19.674], [2.798, 10.244, 22.048], [6.5, 9.35, 19.148], [8.99, 4.2, 16.863], [4.548, 6.108, 22.323], [0.857, 10.287, 18.564], [9.504, 9.33, 19.227], [2.716, 0.63, 18.293], [6.49, 6.614, 17.928], [3.349, 5.187, 13.318], [10.275, 0.944, 13.98], [0.444, 4.546, 10.25], [9.79, 6.775, 14.141], [8.286, 3.776, 19.704], [7.987, 6.55, 20.114], [9.481, 1.107, 15.878], [4.955, 3.181, 14.351], [5.769, 8.99, 16.198], [10.437, 10.16, 12.155], [0.057, 2.942, 13.438], [6.355, 1.405, 13.512], [0.456, 10.027, 16.59], [4.756, 10.249, 17.813], [7.561, 2.477, 15.466], [0.5, 8.728, 14.26], [5.9, 6.822, 15.916]]}, "structure_after_r2SCAN": {"cell_angstrom": [10.5, 10.5, 29.0], "elements": "O O Si O Si O Si O O O O Si O Si O O Si O O O O O O Si O O O O Si O O O Si Si Si O O Si O O Si O Si O O Si Si O O Si O Si Si O Si Si O O O O O O O O O O O Si O O Si Si Hf O O Hf O Hf Hf O O O O O O Hf O Hf O O O O O Hf Hf O Hf Hf O O Hf Hf O O Hf Hf Hf O O Hf O Hf O O O O O O Hf Hf O O O Hf O Hf O O O O O O O O O O O O Hf O O O Hf Hf O O O Lu O O Pm O O Lu O O Pm Lu Lu O Lu O O Lu", "tags": "11100011000100101010111111001111011110100100110001010000101110011011010122222211221222221121222212211121121121211122221212121121112111112112112111111111111111111111", "positions_angstrom": [[7.323, 3.005, 10.191], [2.933, 5.119, 9.977], [7.919, 4.099, 15.326], [10.055, 2.446, 8.929], [4.059, 4.326, 5.979], [10.076, 6.903, 7.771], [1.525, 5.723, 10.544], [8.125, 2.242, 12.533], [9.13, 8.247, 5.892], [6.52, 6.773, 7.734], [8.006, 0.011, 5.824], [5.315, 7.654, 11.466], [5.602, 4.932, 5.913], [1.937, 6.441, 5.671], [1.247, 7.135, 9.72], [5.473, 0.71, 6.562], [6.975, 9.298, 15.318], [7.048, 4.171, 7.966], [4.597, 1.24, 15.677], [9.766, 10.467, 7.677], [8.749, 0.666, 10.26], [5.528, 7.874, 9.84], [3.811, 0.412, 10.253], [3.376, 1.668, 9.376], [5.436, 5.065, 9.63], [9.421, 7.263, 11.9], [3.003, 5.303, 5.133], [2.064, 6.485, 7.297], [1.134, 9.428, 15.195], [1.956, 3.265, 13.497], [4.424, 2.888, 9.416], [9.09, 6.673, 17.709], [3.913, 1.186, 6.406], [8.118, 7.002, 11.001], [6.94, 4.425, 9.581], [4.572, 9.009, 11.991], [8.859, 4.566, 14.099], [9.46, 9.825, 6.187], [4.583, 6.403, 12.171], [7.665, 1.368, 8.019], [1.809, 9.397, 5.929], [8.157, 7.939, 9.661], [6.841, 5.403, 6.911], [6.835, 9.361, 7.938], [6.886, 7.497, 11.959], [0.548, 2.891, 10.118], [6.793, 7.977, 8.793], [0.389, 10.054, 5.404], [3.007, 0.001, 5.696], [3.597, 10.284, 11.742], [3.948, 2.685, 5.687], [4.05, 4.431, 9.046], [1.074, 7.456, 8.132], [0.328, 6.162, 5.366], [9.141, 1.09, 8.694], [9.542, 6.713, 6.244], [6.539, 4.978, 15.465], [3.537, 4.511, 7.46], [3.999, 0.929, 12.872], [6.338, 0.859, 11.423], [7.865, 5.498, 10.404], [3.166, 1.264, 7.851], [1.465, 8.93, 7.492], [0.162, 2.078, 11.438], [1.621, 5.886, 12.136], [2.218, 7.992, 5.167], [3.502, 6.227, 15.082], [7.637, 1.694, 11.075], [8.254, 5.712, 6.131], [2.023, 2.39, 9.808], [6.946, 0.243, 7.068], [2.156, 6.6, 15.94], [9.362, 8.868, 23.123], [2.358, 2.37, 21.555], [7.607, 4.774, 23.55], [7.61, 0.96, 22.035], [9.356, 2.372, 21.552], [4.109, 0.96, 22.038], [3.001, 1.832, 14.401], [3.867, 3.54, 19.282], [2.358, 7.618, 21.538], [0.61, 10.012, 23.555], [2.038, 9.94, 11.872], [7.613, 10.016, 23.556], [9.36, 5.091, 21.736], [5.86, 8.869, 23.127], [5.858, 10.345, 21.746], [0.612, 6.206, 22.018], [2.195, 0.075, 14.885], [0.08, 2.713, 15.581], [4.106, 10.016, 23.561], [0.941, 8.572, 18.891], [9.365, 7.618, 21.536], [2.36, 3.624, 23.136], [5.859, 3.627, 23.131], [7.608, 2.33, 23.507], [2.488, 2.198, 19.426], [9.358, 3.625, 23.134], [9.361, 10.345, 21.74], [9.287, 1.348, 17.865], [5.188, 3.088, 16.129], [7.556, 5.359, 18.03], [4.111, 2.328, 23.512], [4.19, 1.121, 19.889], [5.571, 7.607, 19.344], [0.61, 0.959, 22.034], [9.418, 2.636, 19.431], [0.593, 6.277, 19.926], [0.61, 7.57, 23.494], [9.564, 7.532, 19.362], [0.61, 4.768, 23.552], [1.102, 3.951, 16.612], [7.483, 7.788, 14.923], [3.769, 8.411, 18.493], [5.86, 5.092, 21.73], [7.613, 7.576, 23.489], [5.855, 2.371, 21.551], [2.362, 5.089, 21.738], [2.377, 7.119, 19.219], [7.61, 6.209, 22.016], [2.949, 3.264, 16.268], [4.111, 4.773, 23.552], [7.854, 9.926, 16.54], [2.36, 8.867, 23.126], [0.531, 1.189, 19.933], [7.558, 0.1, 18.41], [0.606, 2.325, 23.508], [4.107, 6.339, 19.951], [5.897, 4.023, 17.805], [5.934, 1.456, 17.832], [5.862, 7.622, 21.537], [0.913, 5.702, 15.353], [2.227, 6.036, 17.475], [1.935, 8.194, 15.944], [7.646, 1.385, 19.953], [0.729, 3.376, 18.542], [4.113, 7.575, 23.489], [7.268, 10.408, 14.206], [5.699, 2.721, 19.41], [2.36, 10.343, 21.742], [6.052, 9.462, 18.874], [8.716, 4.272, 16.734], [4.11, 6.208, 22.017], [0.434, 10.382, 18.294], [9.091, 9.468, 19.045], [2.305, 0.692, 18.01], [6.04, 6.726, 17.614], [3.295, 5.072, 13.157], [10.147, 0.89, 13.778], [0.447, 4.512, 10.241], [9.5, 6.837, 14.079], [7.89, 3.904, 19.431], [7.543, 6.635, 19.814], [9.073, 1.019, 15.538], [4.667, 3.312, 14.134], [5.45, 9.047, 15.865], [10.408, 10.118, 12.025], [-0.243, 2.955, 13.285], [6.134, 1.514, 13.399], [0.116, 10.048, 16.331], [4.352, 10.324, 17.511], [7.289, 2.568, 15.279], [0.249, 8.746, 14.03], [5.543, 6.878, 15.566]]}, "notes_on_the_results": {"known_limit": "Where our DFT code holds a lanthanide's 4f shell in the core, it uses pslibrary's PAW files with an added f projector. That projector was set by agreement with VASP, so a repeat in VASP isn't wholly independent. "}, "run_times": ["melt and quench of 2 cells with the learned potential PET-MAD, 64 runs (164 atoms): 2,552 to 5,030 s each on 4 vCPUs (AMD EPYC, Intel Xeon).", "r²SCAN relaxation in our DFT code, 128 runs (164 atoms): 147 to 1,136 s each on 16 vCPUs (AMD EPYC, Intel Xeon).", "HSE06 single point in our DFT code, 4 runs (164 atoms): 464 to 1,301 s each on 16 vCPUs (AMD EPYC, Intel Xeon)."]}